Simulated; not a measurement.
{"material": "amorphous Ge₁₈Sb₁₁Si₁₀Te₆₁", "family": "selector and phase-change alloys", "design": {"base": "Te", "second": "Ge", "second_percent": 18, "third": "Sb", "third_percent": 11, "fourth": "Si", "fourth_percent": 10}, "nominal_atomic_percent": {"Ge": 18.0, "Sb": 11.0, "Si": 10.0, "Te": 61.0}, "method": "One cell of this glass, which learned potentials quenched from the melt and DFT then relaxed. One cell's values scatter about the glass's. The melts were cooled under a load, which was chosen to bring six trial glasses near their measured densities. So fast a quench leaves more disorder than a real glass has, and the composition may really crystallise or unmix. The cells were relaxed in r²SCAN+rVV10 at one k-point, without spin, first by VASP and then more tightly by our DFT code, which moved this cell's atoms by up to 0.17 Å. The density, the neighbours, the spectrum and HSE06's levels are our DFT code's, of the cells as it left them. The moduli, the formation energy and any dielectric constant are VASP's, of the cells as VASP had left them. A cell counts as relaxed if no force is over 0.15 eV/Å. A learned potential proposes how the ions follow a strain or a field, and directions in which it slides are pinned. That can leave one cell's modulus a fifth too high. The moduli are Voigt's averages, an upper bound. Neighbours are counted within 0.4 Å of the sum of their covalent radii but not across four-membered rings, and their means are over the atoms. The mean bond length averages each kind of bond's median. The formation energy is from the elements' crystals and molecules, whose runs had their own cutoff and k-meshes, with no correction. The electrons' responses are plain r²SCAN's. The spectrum is our DFT code's, of independent electrons on a 2×2×2 mesh, with the empty bands raised by HSE06's shift. Tauc's line is fitted where α is 100,000 to 400,000 per cm. The index is at 1550 nm, from that spectrum alone. The index leaves out the defects' absorption, below the Tauc gap or under 0.25 eV in r²SCAN. From that cut up to the foot of the range of Tauc's fit, or to 0.2 eV above the cut if that is higher, ε₂ is capped by a curve of Tauc's form, (1 − cut/E)², which is scaled to meet the spectrum there, so that ε₂ falls to zero with no step. That shape is a choice. The cut, and the share of ε₂ that the cap keeps, are the whole glass's. A nearly gapless cell's index can be a fifth from the others'. In plain r²SCAN this cell's gap is 0.84 eV at Γ, but 0.65 eV on the spectrum's mesh, so a gap at Γ overstates its band gap.", "check_against_measurements": {"summary": "Against measurements on chalcogenide films and glasses, this method's mean error, and its root-mean-square error in a change, were: density 3% low and 4% (32 cases, and 1 with no value); Young's modulus 14% low and 20% (32 cases); index 7% high and 11% (18 cases); dielectric constant κ 4% high and 24% (8 cases, and 2 with no value); Tauc gap 22% low and 29% (27 cases). Over amorphous materials of all sorts, they were 1% high and 2% for 50 bond lengths, and 1% high and 13% for 53 coordination numbers. Between like materials the Tauc gap did no better than predicting no change. There were too few cases to judge dielectric constant κ. No formation energy or thermal conductivity was compared. The check didn't have the cap on the spectrum, or our DFT code's relaxation, spectra and levels, so the errors with those are untested.", "properties": {"density": {"bar": "met", "least_change_taken_as_resolved": "10%"}, "Young's modulus": {"bar": "missed, with an error in a change of 20%, against a bar of 13% and 44% for predicting no change", "least_change_taken_as_resolved": "22%"}, "refractive index": {"bar": "missed, with an error in a change of 11%, against a bar of 3.5% and 22% for predicting no change", "least_change_taken_as_resolved": "13%"}, "mean bond length": {"bar": "missed, with an error in a change of 2.7% among films, against a bar of 2% and 22% for predicting no change", "least_change_taken_as_resolved": "4%"}, "mean coordination number": {"bar": "missed, with an error in a change of 13% (15% among films), against a bar of 10% and 69% for predicting no change", "least_change_taken_as_resolved": "17%"}}, "failed": {"Tauc gap, between like materials": "an error in a change of 29%, against a bar of 9% and 24% for predicting no change"}}, "atoms_in_the_cell": {"Ge": 18, "Sb": 10, "Si": 10, "Te": 60}, "density_g_per_cm3": 5.226, "youngs_modulus_gpa": null, "mean_coordination": 2.755, "mean_bond_length_angstrom": 2.69, "formation_energy_ev_per_atom": 0.023, "static_dielectric_constant": 22.182, "refractive_index": 3.833, "tauc_gap_ev": 0.811, "bulk_modulus_gpa": null, "shear_modulus_gpa": null, "electronic_dielectric_constant": 13.139, "hse06_gap_between_levels_at_gamma_ev": 1.168, "failures": [], "structure_from_the_learned_potential": {"cubic_cell_side_angstrom": 14.854, "positions_angstrom": {"Ge": [[14.091, 1.474, 10.6], [7.546, 12.856, 10.58], [4.504, 9.95, 1.888], [6.022, 6.296, 12.42], [12.842, 6.783, 12.422], [1.725, 14.38, 12.686], [4.132, 13.796, 12.957], [12.426, 3.3, 13.831], [5.914, 11.114, 9.478], [6.765, 12.11, 4.977], [4.225, 1.434, 1.645], [12.769, 8.31, 8.204], [12.015, 6.85, 6.362], [2.597, 6.741, 14.121], [3.595, 2.427, 6.513], [2.968, 8.744, 10.098], [12.961, 5.483, 10.082], [4.795, 0.577, 5.404]], "Sb": [[9.397, 4.771, 3.729], [4.168, 2.946, 13.18], [12.665, 1.214, 4.627], [0.687, 5.272, 6.679], [9.8, 14.566, 2.558], [4.131, 9.414, 6.43], [6.046, 5.496, 1.471], [7.715, 8.91, 3.904], [7.23, 1.82, 11.111], [12.8, 13.222, 5.373]], "Si": [[11.485, 2.751, 1.144], [3.106, 14.043, 4.421], [0.55, 7.273, 4.933], [1.98, 10.745, 14.257], [11.497, 11.166, 9.113], [11.961, 11.396, 2.232], [6.143, 7.747, 9.06], [11.095, 10.142, 14.107], [6.508, 3.958, 8.156], [10.91, 14.282, 9.857]], "Te": [[1.403, 13.793, 6.272], [1.537, 1.832, 13.79], [9.476, 0.295, 11.816], [5.004, 7.979, 3.861], [1.723, 9.771, 1.7], [10.715, 8.821, 9.692], [10.499, 11.917, 4.26], [0.197, 3.844, 10.416], [0.084, 7.238, 9.159], [7.676, 12.091, 13.187], [2.136, 14.826, 2.265], [9.478, 6.385, 6.113], [6.547, 4.593, 5.771], [6.402, 14.015, 6.814], [12.93, 0.765, 1.835], [7.478, 5.716, 9.777], [13.144, 9.448, 12.799], [12.164, 12.515, 11.151], [7.057, 13.443, 2.606], [4.218, 3.202, 8.924], [1.382, 9.487, 5.715], [14.133, 5.247, 14.24], [5.555, 9.028, 11.177], [10.636, 3.929, 12.037], [12.867, 4.476, 6.802], [5.129, 7.739, 14.826], [13.048, 0.884, 12.95], [7.031, 4.259, 13.933], [8.232, 2.165, 8.534], [0.886, 3.946, 3.951], [14.208, 12.136, 3.175], [6.168, 1.611, 3.451], [1.453, 6.457, 2.708], [13.069, 7.913, 4.288], [12.268, 1.201, 8.713], [0.302, 12.608, 13.973], [5.294, 14.405, 10.652], [4.164, 11.754, 4.263], [7.266, 9.558, 7.708], [3.436, 5.53, 11.809], [7.739, 10.714, 1.727], [8.62, 6.983, 1.947], [1.135, 14.565, 10.167], [13.434, 10.724, 7.561], [4.422, 11.379, 13.898], [11.983, 4.762, 2.576], [10.33, 6.418, 13.199], [1.619, 8.834, 12.625], [9.113, 1.991, 0.862], [3.308, 11.233, 8.817], [3.41, 3.9, 0.908], [9.909, 12.848, 8.008], [4.054, 6.952, 7.913], [9.865, 1.274, 4.957], [8.897, 9.627, 12.885], [3.68, 4.396, 4.816], [5.651, 0.476, 14.452], [1.083, 1.707, 6.669], [11.583, 9.021, 1.484], [11.268, 12.563, 0.072]]}}, "structure_relaxed_by_dft": {"cubic_cell_side_angstrom": 14.925, "positions_angstrom": {"Ge": [[14.186, 1.542, 10.724], [7.814, 12.761, 10.931], [4.509, 10.125, 1.924], [6.221, 6.276, 12.639], [12.757, 6.85, 12.444], [1.931, 14.569, 12.755], [4.349, 13.892, 12.89], [12.462, 3.353, 13.931], [5.804, 11.166, 9.593], [6.828, 12.175, 5.058], [4.348, 1.493, 1.24], [12.599, 8.353, 8.283], [11.851, 6.851, 6.46], [2.711, 6.939, 14.218], [3.695, 2.438, 6.529], [3.009, 8.596, 10.167], [12.899, 5.457, 10.16], [4.898, 0.666, 5.278]], "Sb": [[9.335, 4.782, 3.636], [4.124, 3.062, 13.574], [12.699, 1.176, 4.708], [0.545, 5.327, 6.836], [9.931, 14.529, 2.622], [4.019, 9.435, 6.534], [5.914, 5.668, 1.574], [7.712, 8.933, 3.991], [7.119, 1.695, 11.216], [12.961, 13.242, 5.387]], "Si": [[11.57, 2.771, 1.174], [3.194, 14.2, 4.338], [0.38, 7.286, 5.03], [2.027, 10.833, 14.155], [11.428, 11.267, 9.146], [12.132, 11.382, 2.277], [6.175, 7.737, 9.02], [11.162, 10.182, 14.211], [6.587, 3.964, 8.197], [10.997, 14.41, 9.786]], "Te": [[1.505, 13.935, 6.235], [1.501, 1.916, 13.915], [9.393, 0.101, 11.722], [4.954, 8.112, 3.813], [1.808, 9.737, 1.505], [10.554, 8.981, 9.784], [10.674, 11.864, 4.331], [0.163, 3.931, 10.518], [14.816, 7.281, 9.177], [7.718, 12.351, 13.595], [2.284, 0.068, 2.174], [9.341, 6.212, 6.129], [6.536, 4.363, 5.751], [6.539, 14.241, 6.709], [13.099, 0.876, 1.904], [7.637, 5.771, 9.663], [13.141, 9.503, 12.783], [12.188, 12.641, 11.15], [7.192, 13.4, 2.623], [4.301, 3.183, 8.977], [1.265, 9.505, 5.731], [14.086, 5.342, 14.336], [5.579, 8.949, 11.194], [10.715, 3.921, 12.083], [12.811, 4.507, 6.903], [5.28, 7.896, 14.826], [13.068, 0.932, 13.022], [7.087, 4.279, 14.294], [8.329, 2.221, 8.722], [0.865, 3.859, 4.134], [14.367, 12.154, 3.196], [6.157, 1.654, 3.231], [1.273, 6.378, 2.846], [12.947, 7.992, 4.442], [12.466, 1.229, 8.742], [0.425, 12.757, 13.914], [5.506, 14.233, 10.486], [4.193, 11.864, 4.344], [7.142, 9.664, 7.707], [3.607, 5.505, 11.998], [7.84, 10.718, 1.777], [8.637, 7.087, 1.998], [1.237, 14.805, 10.243], [13.404, 10.73, 7.673], [4.458, 11.43, 13.745], [11.908, 4.9, 2.514], [10.161, 6.505, 12.943], [1.605, 8.89, 12.557], [9.242, 1.854, 0.896], [3.13, 11.072, 8.926], [3.292, 4.222, 1.068], [9.926, 12.991, 7.98], [4.13, 6.879, 7.806], [9.903, 1.19, 5.003], [8.967, 9.704, 13.109], [3.639, 4.454, 4.891], [6.288, 0.082, 14.202], [1.139, 1.733, 6.725], [11.812, 9.021, 1.471], [11.416, 12.586, 0.151]]}}, "structure_as_vasp_had_left_it": {"cubic_cell_side_angstrom": 14.927, "positions_angstrom": {"Ge": [[14.198, 1.54, 10.736], [7.84, 12.771, 10.948], [4.519, 10.04, 1.896], [6.193, 6.311, 12.52], [12.776, 6.856, 12.457], [1.939, 14.592, 12.799], [4.363, 13.919, 12.932], [12.468, 3.358, 13.935], [5.85, 11.219, 9.441], [6.805, 12.156, 5.05], [4.326, 1.48, 1.273], [12.606, 8.353, 8.284], [11.835, 6.843, 6.474], [2.715, 7.008, 14.236], [3.682, 2.422, 6.571], [3.042, 8.653, 10.115], [12.893, 5.462, 10.174], [4.876, 0.626, 5.341]], "Sb": [[9.334, 4.75, 3.65], [4.115, 3.1, 13.552], [12.698, 1.185, 4.703], [0.534, 5.315, 6.854], [9.896, 14.546, 2.612], [4.021, 9.409, 6.464], [6.004, 5.683, 1.483], [7.717, 8.898, 3.967], [7.099, 1.681, 11.264], [12.949, 13.247, 5.398]], "Si": [[11.556, 2.776, 1.171], [3.158, 14.182, 4.393], [0.355, 7.259, 5.026], [2.035, 10.848, 14.176], [11.442, 11.272, 9.146], [12.138, 11.405, 2.273], [6.184, 7.759, 8.991], [11.188, 10.2, 14.209], [6.572, 3.948, 8.23], [11.006, 14.412, 9.797]], "Te": [[1.474, 13.917, 6.298], [1.499, 1.937, 13.96], [9.406, 0.103, 11.742], [4.965, 8.016, 3.785], [1.795, 9.673, 1.483], [10.565, 8.99, 9.796], [10.652, 11.89, 4.31], [0.161, 3.935, 10.53], [14.833, 7.29, 9.177], [7.745, 12.354, 13.614], [2.227, 0.108, 2.258], [9.321, 6.201, 6.145], [6.527, 4.337, 5.779], [6.528, 14.193, 6.755], [13.062, 0.856, 1.892], [7.616, 5.776, 9.691], [13.171, 9.513, 12.784], [12.21, 12.642, 11.152], [7.144, 13.426, 2.626], [4.285, 3.179, 9.022], [1.247, 9.481, 5.709], [14.096, 5.344, 14.362], [5.617, 9.037, 11.137], [10.745, 3.932, 12.061], [12.794, 4.496, 6.93], [5.315, 7.936, 14.789], [13.071, 0.929, 13.032], [7.112, 4.308, 14.139], [8.321, 2.216, 8.758], [0.855, 3.817, 4.153], [14.371, 12.154, 3.209], [6.147, 1.608, 3.29], [1.252, 6.337, 2.851], [12.923, 7.974, 4.44], [12.478, 1.223, 8.747], [0.43, 12.772, 13.951], [5.488, 14.216, 10.511], [4.167, 11.851, 4.323], [7.167, 9.616, 7.597], [3.563, 5.529, 11.99], [7.8, 10.715, 1.772], [8.717, 7.072, 1.985], [1.261, 14.814, 10.276], [13.407, 10.734, 7.653], [4.473, 11.462, 13.811], [11.922, 4.883, 2.536], [10.172, 6.513, 12.95], [1.644, 8.934, 12.535], [9.206, 1.909, 0.906], [3.157, 11.107, 8.819], [3.351, 4.229, 1.085], [9.928, 12.995, 7.99], [4.123, 6.875, 7.819], [9.897, 1.196, 5.008], [8.992, 9.713, 13.11], [3.628, 4.427, 4.913], [6.325, 0.122, 14.207], [1.117, 1.726, 6.754], [11.839, 9.042, 1.467], [11.428, 12.609, 0.144]]}}, "notes_on_the_results": {"why_null": "Values of youngs_modulus_gpa, bulk_modulus_gpa and shear_modulus_gpa that aren't known to be sound are left out."}, "run_times": ["melt and quench on a learned NEP in LAMMPS, and an anneal on PET-MAD-S 1.6, 6 runs (98 to 102 atoms): 966 to 1,153 s each on 4 vCPUs (AMD EPYC).", "r²SCAN+rVV10 relaxation in our DFT code, 6 runs (98 to 102 atoms): 70 to 275 s each on 8 vCPUs (AMD EPYC, Intel Xeon).", "r²SCAN optical spectrum and HSE06 levels in our DFT code, 6 runs (98 to 102 atoms): 106 to 273 s each on 16 vCPUs (AMD EPYC, Intel Xeon)."]}